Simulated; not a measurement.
{"formula": "V6MnIn", "space_group": "Pm-3", "property": "magnetic moments under pressure", "method": {"name": "r²SCAN, from cells of slightly less and more volume with the shape and atoms relaxed, at 0 K", "program": "dft", "known_error": "In our tests of r²SCAN on three strongly magnetic metals, the net moment's fall with pressure was within 12% of the measured one in two of them, but three times too small in YFe₂, and in 29 crystals whose d ln m/d ln V was 1 or more, another meta-GGA found no magnetic order in half, and typically differed by a factor of two in the rest."}, "notes": ["The remaining notes are on the crystal's structure and ground state.", "r²SCAN can give a metal moments that are too large, or that the real one lacks, and can choose the wrong order."], "structure": {"cell": {"a": 4.833}, "sites": [["V", "6f", 0.2363, 0, 0.5], ["Mn", "1a", 0, 0, 0], ["In", "1b", 0.5, 0.5, 0.5]], "relaxed_in": "r²SCAN", "starting_structure": "a guess, made by putting other elements into a known structure and scaling its cell"}, "values": {"log_moment_slope_with_log_volume": 2.22, "hydrostatic_bulk_modulus_GPa": 156}, "ground_state": {"method": "r²SCAN", "program": "dft", "energy_above_hull_meV_per_atom": 95, "magnetic_order": "ferrimagnetic"}, "notes_on_the_results": {"notes": ["With 2% less and more volume (steps of 0.02 in ln V), and the shape and atoms relaxed, in the same magnetic order, the pressure changes by +3.24 and −3.00 GPa, which is a bulk modulus of 156 GPa.", "The integral of the spin density's size, which is 0.81 μB per atom, changes by −4.57% when squeezed and by +4.29% when stretched, so d ln m/d ln V is 2.22. The net moment changes by −0.018 and +0.028 μB per formula unit."]}, "run_times": {"this_property": ["r²SCAN relaxation in a fixed cell, 3 runs (8 atoms, 864 k-points, spin-polarised): from 9 s to 9 s (both of those: 3 steps) on 16 vCPUs (AMD EPYC), summing to 27 s."]}}